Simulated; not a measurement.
{"formula": "PdC6N2H18Cl2", "space_group": "C2/m", "property": "effective masses", "method": {"name": "r²SCAN+rVV10 without spin–orbit coupling or phonons, as the bare bands' conductivity masses, averaged over each edge's carriers at 300 K", "program": "The DFT code and BoltzTraP2 26.3.1"}, "notes": ["A carrier's mass is the harmonic mean over directions.", "The distance to the next band is the least at one k-point, among the states within 0.1 eV of the edge.", "Values are capped at 50 mₑ. A heavier mass is only rough, and the interpolation's noise can make it far too light.", "Coordinates of k are in the reciprocal axes of the conventional cell.", "The remaining notes are on the crystal's structure and ground state.", "In a crystal of molecules, the gap in r²SCAN+rVV10 was typically 35 to 45% narrower than by G₀W₀ in our tests."], "caution": "Some of these results are doubtful; see the notes after them.", "structure": {"cell": {"a": 8.785, "b": 8.177, "c": 7.469, "beta": 92.6}, "sites": [["N", "4i", 0.1951, 0, 0.8613], ["H", "4i", 0.3711, 0, 0.2804], ["H", "8j", 0.0953, 0.1079, 0.6323], ["H", "8j", 0.1225, 0.3928, 0.4022], ["H", "8j", 0.2019, 0.1076, 0.3192], ["H", "8j", 0.2399, 0.4006, 0.1021], ["Pd", "2a", 0, 0, 0], ["C", "4i", 0.1645, 0, 0.6655], ["C", "4i", 0.2695, 0, 0.359], ["C", "4i", 0.3084, 0, 0.5596], ["Cl", "4g", 0, 0.2816, 0]], "relaxed_in": "r²SCAN+rVV10", "starting_structure": "a measured one from the Crystallography Open Database"}, "values": {"electron_mass_mₑ": 1.1, "electron_masses_by_direction_mₑ": {"along b": 0.45, "at 9° from a": 2.0, "at 9° from the normal to the ab plane": 18}, "electron_density_of_states_mass_mₑ": 2.1, "effective_density_of_conduction_states_at_300_K_per_cm3": 7.9e+19, "conduction_bottom_at": "zone-boundary point k = (1, 0, −0.5)", "distance_to_the_next_conduction_band_eV": 2.68, "hole_mass_mₑ": 19, "hole_masses_by_direction_mₑ": {"along b": 8.2, "at 3° from the normal to the bc plane": 39, "at 3° from c": "over 50"}, "hole_density_of_states_mass_mₑ": 17, "effective_density_of_valence_states_at_300_K_per_cm3": 1.8e+21, "valence_top_at": "zone-boundary point k = (1, 0, 0)", "distance_to_the_next_valence_band_eV": 0.04}, "ground_state": {"method": "r²SCAN+rVV10", "program": "dft", "energy_above_hull_meV_per_atom": 90, "magnetic_order": "none"}, "notes_on_the_results": {"notes": ["The valence band comes within 0.02 eV of its top at the zone-boundary point k = (1, 0, −0.5) too.", "Holes, whose edge lies at the zone-boundary point k = (1, 0, 0): 8.22 mₑ along b, 38.8 at 3° from the normal to the bc plane and 74 at 3° from c, with a harmonic mean of 18.7. Their band comes within 0.02 eV of that edge at the zone-boundary point k = (1, 0, −0.5), where the gap counts as direct. Their density-of-states mass, with all bands and valleys, is 17.1 mₑ. At the edge's own wavevector, the next band lies 0.18 eV lower. Among the states within 0.1 eV of the edge, that vertical distance falls to about 0.04 eV.", "The remaining notes are on the crystal's structure and ground state.", "Its volume ends 6% smaller than in the measured structure from which it began. The calculation leaves out thermal and zero-point expansion."], "on_the_method": {"known_error": "We have no test on crystals of molecules or on bands as narrow as its holes', whose masses depend strongly on the functional, and whose real carriers often hop as small polarons."}}, "run_times": {"this_property": ["r²SCAN+rVV10 single point with band energies, 6 runs (29 atoms, 32 k-points): from 5 s (bands at 60 k-points) to 14 s (bands at 320 k-points) on 16 vCPUs, summing to 55 s.", "BoltzTraP2, band interpolation and Boltzmann transport (29 atoms, 4 bands, 688 irreducible k-points): 29 s on 4 vCPUs (Intel Xeon).", "Together these used 17 vCPU-minutes."]}}